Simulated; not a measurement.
{"series": "Nb on Zn in ZnO", "what_changes": "the dopant's concentration, and with it the shape of its ordered array", "about": "These values are gathered from the members' own records, and the series may have further members that aren't given here. A pair of members is compared in the methods that have both. The methods disagree on it if two put it in opposite orders, each by more than any stated margin, and it's otherwise too close to tell if one is within that margin. Signs are counted likewise. A percentage is null where the mean size is within the margin. Agreement between methods doesn't show that they're right.", "quantities": [{"quantity": "free electrons for each dopant, with holes negative", "methods_and_checks": ["Plane-wave PAW calculations in VASP 6.6.1 (our patched build) of ordered supercells with the undoped lattice, on r²SCAN's structures (with rVV10 in a layered host), with no spin–orbit coupling. Our own script unfolds their bands onto the host's."], "members": [{"member": "1.39% of the Zn sites (5.9×10²⁰ cm⁻³)", "note": "It lowers its site's symmetry to the point group m. Another site or form lies close, and the other methods might prefer it. In r²SCAN, TASK and LAK it has a moment.", "r²SCAN": 2.0, "TASK": 2.0, "LAK": 2.0}, {"member": "2.08% of the Zn sites (8.8×10²⁰ cm⁻³)", "note": "It lowers its site's symmetry to the point group m. Another site or form lies close, and the other methods might prefer it. In r²SCAN, TASK and LAK it has a moment. In TASK its own states pin the Fermi level, so its carriers are a rough estimate, which is very sensitive to its bonds and the k-mesh. In r²SCAN, TASK and LAK its effect on the Fermi level is uncertain.", "r²SCAN": 2.0, "TASK": 1.64, "LAK": 2.0}, {"member": "2.78% of the Zn sites (1.2×10²¹ cm⁻³)", "note": "It lowers its site's symmetry to the point group m. Another site or form lies close, and the other methods might prefer it. In HSE06, r²SCAN, TASK and LAK it has a moment. In r²SCAN its own states pin the Fermi level, so its carriers are a rough estimate, which is very sensitive to its bonds and the k-mesh. In r²SCAN and TASK it mixes so much with the band that its mass is rough.", "HSE06": 1.0, "r²SCAN": 1.3, "TASK": 1.0, "LAK": 1.0}, {"member": "6.25% of the Zn sites (2.6×10²¹ cm⁻³)", "note": "In HSE06, r²SCAN, TASK and LAK it has a moment. In HSE06, r²SCAN, TASK and LAK its effect on the Fermi level is uncertain.", "HSE06": 1.0, "r²SCAN": 1.0, "TASK": 1.0, "LAK": 1.0}], "agreement": {"margin": 0.15, "all methods": {"on_each_member's_sign": {"agree": 4, "disagree": 0}, "on_each_pair's_order": {"agree": 4, "disagree": 0, "too_close_to_tell": 2}}, "TASK against r²SCAN": {"on_each_member's_sign": {"agree": 4, "disagree": 0}, "on_each_pair's_order": {"agree": 4, "disagree": 0, "too_close_to_tell": 2}, "mean_difference": -0.165, "mean_absolute_difference_as_percent_of_the_mean_size": 10.5, "mean_absolute_difference_in_changes_between_members_as_percent_of_their_mean_size": 37.3}, "LAK against r²SCAN": {"on_each_member's_sign": {"agree": 4, "disagree": 0}, "on_each_pair's_order": {"agree": 4, "disagree": 0, "too_close_to_tell": 2}, "mean_difference": -0.075, "mean_absolute_difference_as_percent_of_the_mean_size": 4.8, "mean_absolute_difference_in_changes_between_members_as_percent_of_their_mean_size": 24.3}, "HSE06 against r²SCAN": {"on_each_member's_sign": {"agree": 2, "disagree": 0}, "on_each_pair's_order": {"agree": 0, "disagree": 0, "too_close_to_tell": 1}, "mean_difference": -0.15, "mean_absolute_difference_as_percent_of_the_mean_size": 13.0, "mean_absolute_difference_in_changes_between_members_as_percent_of_their_mean_size": 100.0}}}, {"quantity": "the change in the gap between the host's band edges, at the undoped lattice, in eV", "methods_and_checks": ["Plane-wave PAW calculations in VASP 6.6.1 (our patched build) of ordered supercells with the undoped lattice, on r²SCAN's structures (with rVV10 in a layered host), with no spin–orbit coupling. Our own script unfolds their bands onto the host's. None of these functionals has the carriers' dynamical screening, which narrows a real doped crystal's gap, and only the hybrid has part of their exchange. The gap's narrowing by carriers missed our check: for Si in β-Ga₂O₃ and Zn in GaAs, HSE06 gave only about 12% of that inferred from measurements, and the meta-GGAs about 5%. For 11 isovalent dopants in tetrahedral hosts and In₂O₃, HSE06's change of gap, with the lattice free, always had the measured sign, and a median error of 0.02 eV, or 18% (15 to 34% in the meta-GGAs). It missed our check on the differences between one host's dopants. The array's shape matters. For 147 dopants in two shapes of cell, scaled to one concentration, r²SCAN's change of gap differed by a median of 0.012 eV (28% of it), and for one in ten by over 0.04 eV, or more than its own size. The edges are the host's own, at Γ and at Γ, and each is the mean of any states that the dopant splits, at one k-point of the cell. Its own states, a split-off one or another valley may lie further into the gap."], "members": [{"member": "1.39% of the Zn sites (5.9×10²⁰ cm⁻³)", "note": "It lowers its site's symmetry to the point group m. Another site or form lies close, and the other methods might prefer it. In r²SCAN, TASK and LAK it has a moment.", "r²SCAN": -0.018, "TASK": -0.033, "LAK": -0.005}, {"member": "2.08% of the Zn sites (8.8×10²⁰ cm⁻³)", "note": "It lowers its site's symmetry to the point group m. Another site or form lies close, and the other methods might prefer it. In r²SCAN, TASK and LAK it has a moment. In TASK its own states pin the Fermi level, so its carriers are a rough estimate, which is very sensitive to its bonds and the k-mesh. In r²SCAN, TASK and LAK its effect on the Fermi level is uncertain.", "r²SCAN": -0.025, "TASK": -0.041, "LAK": 0.002}, {"member": "2.78% of the Zn sites (1.2×10²¹ cm⁻³)", "note": "It lowers its site's symmetry to the point group m. Another site or form lies close, and the other methods might prefer it. In HSE06, r²SCAN, TASK and LAK it has a moment. In r²SCAN its own states pin the Fermi level, so its carriers are a rough estimate, which is very sensitive to its bonds and the k-mesh. In r²SCAN and TASK it mixes so much with the band that its mass is rough.", "HSE06": -0.074, "r²SCAN": 0.003, "TASK": -0.013, "LAK": 0.034}, {"member": "6.25% of the Zn sites (2.6×10²¹ cm⁻³)", "note": "In HSE06, r²SCAN, TASK and LAK it has a moment. In HSE06, r²SCAN, TASK and LAK its effect on the Fermi level is uncertain.", "HSE06": -0.232, "r²SCAN": -0.017, "TASK": -0.12, "LAK": 0.007}], "agreement": {"margin": 0.01, "all methods": {"on_each_member's_sign": {"agree": 0, "disagree": 1, "too_close_to_tell": 3}, "on_each_pair's_order": {"agree": 3, "disagree": 1, "too_close_to_tell": 2}}, "TASK against r²SCAN": {"on_each_member's_sign": {"agree": 3, "disagree": 0, "too_close_to_tell": 1}, "on_each_pair's_order": {"agree": 3, "disagree": 0, "too_close_to_tell": 3}, "mean_difference": -0.0375, "mean_absolute_difference_as_percent_of_the_mean_size": 238.1, "mean_absolute_difference_in_changes_between_members_as_percent_of_their_mean_size": 310.6}, "LAK against r²SCAN": {"on_each_member's_sign": {"agree": 0, "disagree": 0, "too_close_to_tell": 4}, "on_each_pair's_order": {"agree": 3, "disagree": 0, "too_close_to_tell": 3}, "mean_difference": 0.0238, "mean_absolute_difference_as_percent_of_the_mean_size": 150.8, "mean_absolute_difference_in_changes_between_members_as_percent_of_their_mean_size": 67.1}, "HSE06 against r²SCAN": {"on_each_member's_sign": {"agree": 1, "disagree": 0, "too_close_to_tell": 1}, "on_each_pair's_order": {"agree": 1, "disagree": 0}, "mean_difference": -0.146, "mean_absolute_difference_as_percent_of_the_mean_size": null, "mean_absolute_difference_in_changes_between_members_as_percent_of_their_mean_size": 690.0}}}, {"quantity": "the change in the gap once the lattice is free, in eV", "methods_and_checks": ["Plane-wave PAW calculations in VASP 6.6.1 (our patched build) of ordered supercells with the undoped lattice, on r²SCAN's structures (with rVV10 in a layered host), with no spin–orbit coupling. Our own script unfolds their bands onto the host's. None of these functionals has the carriers' dynamical screening, which narrows a real doped crystal's gap, and only the hybrid has part of their exchange. The gap's narrowing by carriers missed our check: for Si in β-Ga₂O₃ and Zn in GaAs, HSE06 gave only about 12% of that inferred from measurements, and the meta-GGAs about 5%. For 11 isovalent dopants in tetrahedral hosts and In₂O₃, HSE06's change of gap, with the lattice free, always had the measured sign, and a median error of 0.02 eV, or 18% (15 to 34% in the meta-GGAs). It missed our check on the differences between one host's dopants. The array's shape matters. For 147 dopants in two shapes of cell, scaled to one concentration, r²SCAN's change of gap differed by a median of 0.012 eV (28% of it), and for one in ten by over 0.04 eV, or more than its own size. The edges are the host's own, at Γ and at Γ, and each is the mean of any states that the dopant splits, at one k-point of the cell. Its own states, a split-off one or another valley may lie further into the gap. To that is added the undoped host's change of gap, in r²SCAN, under the strain that would free the doped cell."], "members": [{"member": "1.39% of the Zn sites (5.9×10²⁰ cm⁻³)", "note": "It lowers its site's symmetry to the point group m. Another site or form lies close, and the other methods might prefer it. In r²SCAN, TASK and LAK it has a moment.", "r²SCAN": -0.023, "TASK": -0.038, "LAK": -0.01}, {"member": "2.08% of the Zn sites (8.8×10²⁰ cm⁻³)", "note": "It lowers its site's symmetry to the point group m. Another site or form lies close, and the other methods might prefer it. In r²SCAN, TASK and LAK it has a moment. In TASK its own states pin the Fermi level, so its carriers are a rough estimate, which is very sensitive to its bonds and the k-mesh. In r²SCAN, TASK and LAK its effect on the Fermi level is uncertain.", "r²SCAN": -0.035, "TASK": -0.051, "LAK": -0.008}, {"member": "2.78% of the Zn sites (1.2×10²¹ cm⁻³)", "note": "It lowers its site's symmetry to the point group m. Another site or form lies close, and the other methods might prefer it. In HSE06, r²SCAN, TASK and LAK it has a moment. In r²SCAN its own states pin the Fermi level, so its carriers are a rough estimate, which is very sensitive to its bonds and the k-mesh. In r²SCAN and TASK it mixes so much with the band that its mass is rough.", "HSE06": -0.08, "r²SCAN": -0.003, "TASK": -0.019, "LAK": 0.028}, {"member": "6.25% of the Zn sites (2.6×10²¹ cm⁻³)", "note": "In HSE06, r²SCAN, TASK and LAK it has a moment. In HSE06, r²SCAN, TASK and LAK its effect on the Fermi level is uncertain.", "HSE06": -0.24, "r²SCAN": -0.025, "TASK": -0.127, "LAK": 0.0}], "agreement": {"margin": 0.01, "all methods": {"on_each_member's_sign": {"agree": 0, "disagree": 1, "too_close_to_tell": 3}, "on_each_pair's_order": {"agree": 3, "disagree": 0, "too_close_to_tell": 3}}, "TASK against r²SCAN": {"on_each_member's_sign": {"agree": 3, "disagree": 0, "too_close_to_tell": 1}, "on_each_pair's_order": {"agree": 4, "disagree": 0, "too_close_to_tell": 2}, "mean_difference": -0.0372, "mean_absolute_difference_as_percent_of_the_mean_size": 173.3, "mean_absolute_difference_in_changes_between_members_as_percent_of_their_mean_size": 266.3}, "LAK against r²SCAN": {"on_each_member's_sign": {"agree": 0, "disagree": 0, "too_close_to_tell": 4}, "on_each_pair's_order": {"agree": 3, "disagree": 0, "too_close_to_tell": 3}, "mean_difference": 0.024, "mean_absolute_difference_as_percent_of_the_mean_size": 111.6, "mean_absolute_difference_in_changes_between_members_as_percent_of_their_mean_size": 57.1}, "HSE06 against r²SCAN": {"on_each_member's_sign": {"agree": 1, "disagree": 0, "too_close_to_tell": 1}, "on_each_pair's_order": {"agree": 1, "disagree": 0}, "mean_difference": -0.146, "mean_absolute_difference_as_percent_of_the_mean_size": 1042.9, "mean_absolute_difference_in_changes_between_members_as_percent_of_their_mean_size": 627.3}}}, {"quantity": "the Fermi level's depth into the conduction band, in eV", "methods_and_checks": ["Plane-wave PAW calculations in VASP 6.6.1 (our patched build) of ordered supercells with the undoped lattice, on r²SCAN's structures (with rVV10 in a layered host), with no spin–orbit coupling. Our own script unfolds their bands onto the host's. The rise of the absorption edge, or of the Fermi level over the valence edge, missed our check: for 10 donors in oxides and GaN, HSE06's was always above the measured one, by a median of 0.24 eV, or 82%, and the meta-GGAs' by 0.23 to 0.29 eV. It had the right order in 39 of the 41 pairs of one lab's samples that differ by over 0.05 eV. Between two shapes of cell, for 120 donors and acceptors in r²SCAN, the dopant's effect on the Fermi level differed by a median of 0.006 eV (2% of its depth), and for one in ten by over 0.04 eV (9%). Its effect on the mass differed by under 4% of the mass for nine in ten."], "members": [{"member": "1.39% of the Zn sites (5.9×10²⁰ cm⁻³)", "note": "It lowers its site's symmetry to the point group m. Another site or form lies close, and the other methods might prefer it. In r²SCAN, TASK and LAK it has a moment.", "r²SCAN": 1.201, "LAK": 1.164}, {"member": "2.08% of the Zn sites (8.8×10²⁰ cm⁻³)", "note": "It lowers its site's symmetry to the point group m. Another site or form lies close, and the other methods might prefer it. In r²SCAN, TASK and LAK it has a moment. In TASK its own states pin the Fermi level, so its carriers are a rough estimate, which is very sensitive to its bonds and the k-mesh. In r²SCAN, TASK and LAK its effect on the Fermi level is uncertain.", "r²SCAN": 1.443, "TASK": 1.253, "LAK": 1.407}, {"member": "2.78% of the Zn sites (1.2×10²¹ cm⁻³)", "note": "It lowers its site's symmetry to the point group m. Another site or form lies close, and the other methods might prefer it. In HSE06, r²SCAN, TASK and LAK it has a moment. In r²SCAN its own states pin the Fermi level, so its carriers are a rough estimate, which is very sensitive to its bonds and the k-mesh. In r²SCAN and TASK it mixes so much with the band that its mass is rough.", "HSE06": 1.186, "r²SCAN": 1.33, "TASK": 1.126}, {"member": "6.25% of the Zn sites (2.6×10²¹ cm⁻³)", "note": "In HSE06, r²SCAN, TASK and LAK it has a moment. In HSE06, r²SCAN, TASK and LAK its effect on the Fermi level is uncertain.", "HSE06": 1.765, "r²SCAN": 1.697, "TASK": 1.645, "LAK": 1.658}], "agreement": {"margin": 0.03, "all methods": {"on_each_member's_sign": {"agree": 4, "disagree": 0}, "on_each_pair's_order": {"agree": 5, "disagree": 0}}, "LAK against r²SCAN": {"on_each_member's_sign": {"agree": 3, "disagree": 0}, "on_each_pair's_order": {"agree": 3, "disagree": 0}, "mean_difference": -0.0373, "mean_absolute_difference_as_percent_of_the_mean_size": 2.6, "mean_absolute_difference_in_changes_between_members_as_percent_of_their_mean_size": 0.6}, "TASK against r²SCAN": {"on_each_member's_sign": {"agree": 3, "disagree": 0}, "on_each_pair's_order": {"agree": 3, "disagree": 0}, "mean_difference": -0.149, "mean_absolute_difference_as_percent_of_the_mean_size": 10.0, "mean_absolute_difference_in_changes_between_members_as_percent_of_their_mean_size": 41.4}, "HSE06 against r²SCAN": {"on_each_member's_sign": {"agree": 2, "disagree": 0}, "on_each_pair's_order": {"agree": 1, "disagree": 0}, "mean_difference": -0.038, "mean_absolute_difference_as_percent_of_the_mean_size": 7.0, "mean_absolute_difference_in_changes_between_members_as_percent_of_their_mean_size": 57.8}}}, {"quantity": "the electrons' optical mass, in free electron masses", "methods_and_checks": ["Plane-wave PAW calculations in VASP 6.6.1 (our patched build) of ordered supercells with the undoped lattice, on r²SCAN's structures (with rVV10 in a layered host), with no spin–orbit coupling. Our own script unfolds their bands onto the host's. The masses missed our check against measured plasma energies: for 10 pairs of host and dopant, HSE06's median error was 32%, and the meta-GGAs' 19 to 34%. In HSE06, Mo in In₂O₃ got no mass, and counts as a miss. P in Ge was within 1%, Sn in In₂O₃ about 10% too light, C in GaAs 45% too heavy, and Nb in SrTiO₃ 65% too light. Two labs' masses for Al in ZnO themselves differ by a factor of 1.8. Between two shapes of cell, for 120 donors and acceptors in r²SCAN, the dopant's effect on the Fermi level differed by a median of 0.006 eV (2% of its depth), and for one in ten by over 0.04 eV (9%). Its effect on the mass differed by under 4% of the mass for nine in ten."], "members": [{"member": "1.39% of the Zn sites (5.9×10²⁰ cm⁻³)", "note": "It lowers its site's symmetry to the point group m. Another site or form lies close, and the other methods might prefer it. In r²SCAN, TASK and LAK it has a moment.", "r²SCAN": 0.477, "LAK": 0.478}, {"member": "2.08% of the Zn sites (8.8×10²⁰ cm⁻³)", "note": "It lowers its site's symmetry to the point group m. Another site or form lies close, and the other methods might prefer it. In r²SCAN, TASK and LAK it has a moment. In TASK its own states pin the Fermi level, so its carriers are a rough estimate, which is very sensitive to its bonds and the k-mesh. In r²SCAN, TASK and LAK its effect on the Fermi level is uncertain.", "r²SCAN": 0.535, "TASK": 0.489, "LAK": 0.533}, {"member": "2.78% of the Zn sites (1.2×10²¹ cm⁻³)", "note": "It lowers its site's symmetry to the point group m. Another site or form lies close, and the other methods might prefer it. In HSE06, r²SCAN, TASK and LAK it has a moment. In r²SCAN its own states pin the Fermi level, so its carriers are a rough estimate, which is very sensitive to its bonds and the k-mesh. In r²SCAN and TASK it mixes so much with the band that its mass is rough.", "HSE06": 0.442, "r²SCAN": 0.587, "TASK": 0.491}, {"member": "6.25% of the Zn sites (2.6×10²¹ cm⁻³)", "note": "In HSE06, r²SCAN, TASK and LAK it has a moment. In HSE06, r²SCAN, TASK and LAK its effect on the Fermi level is uncertain.", "HSE06": 0.547, "r²SCAN": 0.607, "TASK": 0.583, "LAK": 0.599}], "agreement": {"margin": 0.04, "all methods": {"on_each_member's_sign": {"agree": 4, "disagree": 0}, "on_each_pair's_order": {"agree": 3, "disagree": 0, "too_close_to_tell": 2}}, "LAK against r²SCAN": {"on_each_member's_sign": {"agree": 3, "disagree": 0}, "on_each_pair's_order": {"agree": 3, "disagree": 0}, "mean_difference": -0.003, "mean_absolute_difference_as_percent_of_the_mean_size": 0.7, "mean_absolute_difference_in_changes_between_members_as_percent_of_their_mean_size": 6.9}, "TASK against r²SCAN": {"on_each_member's_sign": {"agree": 3, "disagree": 0}, "on_each_pair's_order": {"agree": 1, "disagree": 0, "too_close_to_tell": 2}, "mean_difference": -0.0553, "mean_absolute_difference_as_percent_of_the_mean_size": 9.6, "mean_absolute_difference_in_changes_between_members_as_percent_of_their_mean_size": 100.0}, "HSE06 against r²SCAN": {"on_each_member's_sign": {"agree": 2, "disagree": 0}, "on_each_pair's_order": {"agree": 0, "disagree": 0, "too_close_to_tell": 1}, "mean_difference": -0.102, "mean_absolute_difference_as_percent_of_the_mean_size": 17.2, "mean_absolute_difference_in_changes_between_members_as_percent_of_their_mean_size": null}}}, {"quantity": "the electrons' optical mass over that of the undoped host's rigid bands with as many, less one, in %", "methods_and_checks": ["Plane-wave PAW calculations in VASP 6.6.1 (our patched build) of ordered supercells with the undoped lattice, on r²SCAN's structures (with rVV10 in a layered host), with no spin–orbit coupling. Our own script unfolds their bands onto the host's. Between two shapes of cell, for 120 donors and acceptors in r²SCAN, the dopant's effect on the Fermi level differed by a median of 0.006 eV (2% of its depth), and for one in ten by over 0.04 eV (9%). Its effect on the mass differed by under 4% of the mass for nine in ten."], "members": [{"member": "1.39% of the Zn sites (5.9×10²⁰ cm⁻³)", "note": "It lowers its site's symmetry to the point group m. Another site or form lies close, and the other methods might prefer it. In r²SCAN, TASK and LAK it has a moment.", "r²SCAN": 2.0, "LAK": 2.0}, {"member": "2.08% of the Zn sites (8.8×10²⁰ cm⁻³)", "note": "It lowers its site's symmetry to the point group m. Another site or form lies close, and the other methods might prefer it. In r²SCAN, TASK and LAK it has a moment. In TASK its own states pin the Fermi level, so its carriers are a rough estimate, which is very sensitive to its bonds and the k-mesh. In r²SCAN, TASK and LAK its effect on the Fermi level is uncertain.", "r²SCAN": 2.0, "TASK": 1.0, "LAK": 2.0}, {"member": "2.78% of the Zn sites (1.2×10²¹ cm⁻³)", "note": "It lowers its site's symmetry to the point group m. Another site or form lies close, and the other methods might prefer it. In HSE06, r²SCAN, TASK and LAK it has a moment. In r²SCAN its own states pin the Fermi level, so its carriers are a rough estimate, which is very sensitive to its bonds and the k-mesh. In r²SCAN and TASK it mixes so much with the band that its mass is rough.", "HSE06": -1.0, "r²SCAN": 17.0, "TASK": 7.0}, {"member": "6.25% of the Zn sites (2.6×10²¹ cm⁻³)", "note": "In HSE06, r²SCAN, TASK and LAK it has a moment. In HSE06, r²SCAN, TASK and LAK its effect on the Fermi level is uncertain.", "HSE06": -1.0, "r²SCAN": 4.0, "TASK": 4.0, "LAK": 3.0}], "agreement": {"margin": 8.0, "all methods": {"on_each_member's_sign": {"agree": 0, "disagree": 0, "too_close_to_tell": 4}, "on_each_pair's_order": {"agree": 0, "disagree": 0, "too_close_to_tell": 5}}, "LAK against r²SCAN": {"on_each_member's_sign": {"agree": 0, "disagree": 0, "too_close_to_tell": 3}, "on_each_pair's_order": {"agree": 0, "disagree": 0, "too_close_to_tell": 3}, "mean_difference": -0.333, "mean_absolute_difference_as_percent_of_the_mean_size": null, "mean_absolute_difference_in_changes_between_members_as_percent_of_their_mean_size": null}, "TASK against r²SCAN": {"on_each_member's_sign": {"agree": 0, "disagree": 0, "too_close_to_tell": 3}, "on_each_pair's_order": {"agree": 0, "disagree": 0, "too_close_to_tell": 3}, "mean_difference": -3.67, "mean_absolute_difference_as_percent_of_the_mean_size": null, "mean_absolute_difference_in_changes_between_members_as_percent_of_their_mean_size": 66.7}, "HSE06 against r²SCAN": {"on_each_member's_sign": {"agree": 0, "disagree": 0, "too_close_to_tell": 2}, "on_each_pair's_order": {"agree": 0, "disagree": 0, "too_close_to_tell": 1}, "mean_difference": -11.5, "mean_absolute_difference_as_percent_of_the_mean_size": 109.5, "mean_absolute_difference_in_changes_between_members_as_percent_of_their_mean_size": 100.0}}}, {"quantity": "the rise of the vertical absorption edge with electrons, at the undoped lattice, in eV", "methods_and_checks": ["Plane-wave PAW calculations in VASP 6.6.1 (our patched build) of ordered supercells with the undoped lattice, on r²SCAN's structures (with rVV10 in a layered host), with no spin–orbit coupling. Our own script unfolds their bands onto the host's. None of these functionals has the carriers' dynamical screening, which narrows a real doped crystal's gap, and only the hybrid has part of their exchange. The rise of the absorption edge, or of the Fermi level over the valence edge, missed our check: for 10 donors in oxides and GaN, HSE06's was always above the measured one, by a median of 0.24 eV, or 82%, and the meta-GGAs' by 0.23 to 0.29 eV. It had the right order in 39 of the 41 pairs of one lab's samples that differ by over 0.05 eV."], "members": [{"member": "1.39% of the Zn sites (5.9×10²⁰ cm⁻³)", "note": "It lowers its site's symmetry to the point group m. Another site or form lies close, and the other methods might prefer it. In r²SCAN, TASK and LAK it has a moment.", "r²SCAN": 1.316, "LAK": 1.292}, {"member": "2.08% of the Zn sites (8.8×10²⁰ cm⁻³)", "note": "It lowers its site's symmetry to the point group m. Another site or form lies close, and the other methods might prefer it. In r²SCAN, TASK and LAK it has a moment. In TASK its own states pin the Fermi level, so its carriers are a rough estimate, which is very sensitive to its bonds and the k-mesh. In r²SCAN, TASK and LAK its effect on the Fermi level is uncertain.", "r²SCAN": 1.59, "TASK": 1.367, "LAK": 1.581}, {"member": "2.78% of the Zn sites (1.2×10²¹ cm⁻³)", "note": "It lowers its site's symmetry to the point group m. Another site or form lies close, and the other methods might prefer it. In HSE06, r²SCAN, TASK and LAK it has a moment. In r²SCAN its own states pin the Fermi level, so its carriers are a rough estimate, which is very sensitive to its bonds and the k-mesh. In r²SCAN and TASK it mixes so much with the band that its mass is rough.", "HSE06": 1.236, "r²SCAN": 1.487, "TASK": 1.246}, {"member": "6.25% of the Zn sites (2.6×10²¹ cm⁻³)", "note": "In HSE06, r²SCAN, TASK and LAK it has a moment. In HSE06, r²SCAN, TASK and LAK its effect on the Fermi level is uncertain.", "HSE06": 1.741, "r²SCAN": 1.895, "TASK": 1.738, "LAK": 1.878}], "agreement": {"margin": 0.03, "all methods": {"on_each_member's_sign": {"agree": 4, "disagree": 0}, "on_each_pair's_order": {"agree": 5, "disagree": 0}}, "LAK against r²SCAN": {"on_each_member's_sign": {"agree": 3, "disagree": 0}, "on_each_pair's_order": {"agree": 3, "disagree": 0}, "mean_difference": -0.0167, "mean_absolute_difference_as_percent_of_the_mean_size": 1.0, "mean_absolute_difference_in_changes_between_members_as_percent_of_their_mean_size": 2.6}, "TASK against r²SCAN": {"on_each_member's_sign": {"agree": 3, "disagree": 0}, "on_each_pair's_order": {"agree": 3, "disagree": 0}, "mean_difference": -0.207, "mean_absolute_difference_as_percent_of_the_mean_size": 12.5, "mean_absolute_difference_in_changes_between_members_as_percent_of_their_mean_size": 20.6}, "HSE06 against r²SCAN": {"on_each_member's_sign": {"agree": 2, "disagree": 0}, "on_each_pair's_order": {"agree": 1, "disagree": 0}, "mean_difference": -0.203, "mean_absolute_difference_as_percent_of_the_mean_size": 12.0, "mean_absolute_difference_in_changes_between_members_as_percent_of_their_mean_size": 23.8}}}, {"quantity": "the lattice's mean linear strain over the dopants' density, in Å³", "methods_and_checks": [{"for": ["1.39% of the Zn sites (5.9×10²⁰ cm⁻³)", "2.08% of the Zn sites (8.8×10²⁰ cm⁻³)", "6.25% of the Zn sites (2.6×10²¹ cm⁻³)"], "about": "r²SCAN in VASP 6.6.1 (our patched build): the stress of an ordered supercell, relaxed at the undoped lattice, over the host's stiffness. Against measured lattices, for 17 dopants in Si, Ge, diamond, GaAs, GaSb and two oxides, the median error in the strain over the dopants' density was 0.25 Å³, or 9%, with every sign right, which passed our check. In those oxides, Nb's in SrTiO₃ was 1% too large, and Sn's in In₂O₃ 37% too small. It has no layered host."}, {"for": ["2.78% of the Zn sites (1.2×10²¹ cm⁻³)"], "about": "r²SCAN in VASP 6.6.1 (our patched build): the stress of an ordered supercell, relaxed at the undoped lattice, over the host's stiffness. Against measured lattices, for 17 dopants in Si, Ge, diamond, GaAs, GaSb and two oxides, the median error in the strain over the dopants' density was 0.25 Å³, or 9%, with every sign right, which passed our check. In those oxides, Nb's in SrTiO₃ was 1% too large, and Sn's in In₂O₃ 37% too small. It has no layered host. "}], "members": [{"member": "1.39% of the Zn sites (5.9×10²⁰ cm⁻³)", "note": "It lowers its site's symmetry to the point group m. Another site or form lies close, and the other methods might prefer it. In r²SCAN, TASK and LAK it has a moment.", "r²SCAN": 3.88}, {"member": "2.08% of the Zn sites (8.8×10²⁰ cm⁻³)", "note": "It lowers its site's symmetry to the point group m. Another site or form lies close, and the other methods might prefer it. In r²SCAN, TASK and LAK it has a moment. In TASK its own states pin the Fermi level, so its carriers are a rough estimate, which is very sensitive to its bonds and the k-mesh. In r²SCAN, TASK and LAK its effect on the Fermi level is uncertain.", "r²SCAN": 3.91}, {"member": "2.78% of the Zn sites (1.2×10²¹ cm⁻³)", "note": "It lowers its site's symmetry to the point group m. Another site or form lies close, and the other methods might prefer it. In HSE06, r²SCAN, TASK and LAK it has a moment. In r²SCAN its own states pin the Fermi level, so its carriers are a rough estimate, which is very sensitive to its bonds and the k-mesh. In r²SCAN and TASK it mixes so much with the band that its mass is rough.", "r²SCAN": 3.12}, {"member": "6.25% of the Zn sites (2.6×10²¹ cm⁻³)", "note": "In HSE06, r²SCAN, TASK and LAK it has a moment. In HSE06, r²SCAN, TASK and LAK its effect on the Fermi level is uncertain.", "r²SCAN": 2.86}]}]}